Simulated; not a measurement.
{"formula": "VCr2B6", "space_group": "P6/mmm", "property": "magnetocrystalline anisotropy and orbital moments", "method": {"name": "r²SCAN with spin–orbit coupling, in the projected form, by second variation, summed by tetrahedra", "program": "dft", "known_error": "On 20 ferromagnetic metals in our tests, given their measured structures and orders, it had the measured easy direction for 16 and the anisotropy constant within a factor of two for 10, but another order can reverse its sign. r²SCAN has no unique form for spins that can tilt. On 60 random magnets with small cells, in the DFT code but with smearing, older PAW data and coarser k-meshes, the spin–orbit part in its multicollinear form, which we trust less, differed from the projected form's by a median of 21%, and had the other sign for 6. In the projected form, second variation came within 10% of self-consistent runs for 56 of the 58 of those that had both."}, "notes": ["In the calculated order, spins are opposed in all of the Cr–Cr pairs at 2.97 Å and in none at 3.07 Å. The real crystal's pattern can be another.", "The anisotropy is for 0 K, and includes the dipolar energy. We haven't tested the orbital moments against measurements.", "The remaining notes are on the crystal's structure and ground state.", "r²SCAN can give a metal moments that are too large, or that the real one lacks, and can choose the wrong order."], "structure": {"cell": {"a": 5.143, "c": 3.066}, "sites": [["V", "1a", 0, 0, 0], ["Cr", "2c", "1/3", "2/3", 0], ["B", "6k", 0.3339, 0, 0.5]], "relaxed_in": "r²SCAN", "starting_structure": "a calculated one from the Alexandria database"}, "values": {"anisotropy_constant_MJ_per_m3": -0.21, "anisotropy_energy_meV_per_magnetic_atom": -0.047, "easy_plane_at_right_angles_to": "c", "direction_is_clear_of_the_k_point_error": true, "orbital_moments_μB": {"spins along c": {"Cr": -0.01}, "spins along a": {"Cr": -0.015}}}, "ground_state": {"method": "r²SCAN", "program": "dft", "energy_above_hull_meV_per_atom": 0, "magnetic_order": "antiferromagnetic"}, "notes_on_the_results": {"notes": ["Spin–orbit coupling is added to the collinear state by second variation. In r²SCAN the spin moments within atomic spheres are Cr ±1.97 μB.", "The spins lie in the plane at right angles to c. Along c they cost 0.047 meV per magnetic atom more, so K = −0.214 MJ/m³, to within about 0.033 from the k-points and how they are summed.", "In meV per magnetic atom, the energy along a less that along c is made of −0.079 from spin–orbit coupling in second variation with smearing, −0.001 from removing the smearing and +0.033 from the dipolar fields between the atoms (without a sample's shape). Half the change in each element's spin–orbit energy is V −0.007, Cr −0.072, B +0.000. That splits what two elements cause together equally between them, and would add up to the first part if second order were exact.", "Orbital moments are means over a site's atoms, projected on orthogonalised (Löwdin) atomic orbitals, in second variation, and positive where parallel to the atom's spin.", "The dipolar part is summed over the spin density of the run without spin–orbit coupling. It leaves out each atom's field on itself, taking an atom to be all the points that lie nearest to it. With touching spheres as the atoms, it would be +0.032 meV per magnetic atom, in place of +0.033.", "In its projected form, r²SCAN sees the spin density only along the direction that is being tested, so a tilt of the spins away from that direction has no exchange field.", "The finest k-mesh has 6,144 points. The directions' energies are summed on it by tetrahedra, which have no smearing but converge more slowly with the k-mesh. The density, the spin and orbital moments and the elements' shares have a Gaussian smearing of 0.1 eV. The PAW data and the cutoff, of 528 eV, are the defaults of the DFT code."]}, "run_times": {"this_property": ["r²SCAN single point (9 atoms, 768 k-points, spin-polarised): 44 s on 4 vCPUs (Intel Xeon).", "NumPy and SciPy, dipolar sum over the spin density: 10 s on 4 vCPUs (Intel Xeon).", "r²SCAN single point with force-theorem magnetic anisotropy, continued from the converged state (9 atoms, 768 k-points, 6,144-point k-mesh for the non-self-consistent bands, spin-polarised): 9.2 min on 4 vCPUs (Intel Xeon).", "Together these used 40 vCPU-minutes."]}}